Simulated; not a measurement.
{"formula": "WO2F", "space_group": "C2/c", "property": "orbital make-up of the electronic states", "method": {"name": "r²SCAN+U (U = 3 eV on W), with Löwdin's projections of the states", "program": "our DFT code", "known_error": "In our tests on eleven compounds of Cr to Ni, VASP's U, which acts on other orbitals than our DFT code's, gave the d states 1 to 9 points more of the valence edge, in one made the lowest empty state another band's, and moved the d states' centre up by up to 0.4 eV and the anion's p down by up to 0.6 in the five where those were compared, while another choice of orbitals often changes a share by 10 to 60% of itself."}, "notes": ["Our DFT code projects the states on free atoms' orbitals, made orthogonal by Löwdin's method, and our own script averages over energy, so counts and shares are approximate.", "A shell's centre is the mean energy of the middle 80% of its filled states, over all its element's atoms, and its marks are the means around their 10% and 90% points. Its count includes its share of the bonds, so a formally empty shell has one too.", "What a shell has below the lowest energy that is counted, as in the 2s bands of N, O and F, is left out, so its count can be short.", "Energies are from the valence-band top, and states are counted down to −12 eV. A shell may have gaps between its marks, so its centre is a mean and needn't be a level. Weight in a distant band can pull a mark far out, and the centre too.", "The U lowers the filled states of the shell that it acts on and raises the empty ones, so these figures depend on its size.", "The shares of the highest filled and the lowest empty state are means over any states that are degenerate with them. Those within 0.3 eV can differ, since a flatter band nearby can outweigh that state.", "The rest of the states lies in shells that aren't named, such as most elements' outer s, or in no orbital, as between the atoms. Most metals' empty p shells aren't projected on, so their neighbours' counts and shares take in part of that weight.", "These states are calculated without spin–orbit coupling, which would split W 5d.", "The remaining notes are on the crystal's structure and ground state.", "The gap in r²SCAN+U may be too narrow, but a U on Mo or W can also open a gap in a crystal that is really a metal.", "The magnetic orders were compared without spin–orbit coupling, which is strong on W, and can change which is lowest.", "r²SCAN+U can choose the wrong magnetic order, or give one to a crystal that really has none.", "A U can give moments to a compound with one d electron that really has none, as it does the metal SrVO₃, and VO₂, whose ions really pair."], "caution": "The crystal's structure or ground state is in some doubt; see the notes after the results.", "structure": {"cell": {"a": 9.743, "b": 5.394, "c": 5.4, "beta": 123.5}, "sites": [["W", "4c", 0.25, 0.25, 0], ["O", "8f", 0.2427, 0.0094, 0.7514], ["F", "4e", 0, 0.7282, 0.25]], "relaxed_in": "r²SCAN+U (U = 3 eV on W)", "starting_structure": "a calculated one from the Materials Project"}, "values": {"filled_shells": {"W 5d": {"electrons_per_atom": 3.2, "centre_eV": -4.99, "lower_mark_eV": -8.1, "upper_mark_eV": -0.7}, "O 2p": {"electrons_per_atom": 4.9, "centre_eV": -4.17, "lower_mark_eV": -7.2, "upper_mark_eV": -2.2}, "F 2p": {"electrons_per_atom": 5.6, "centre_eV": -6.7, "lower_mark_eV": -8.8, "upper_mark_eV": -4.3}}, "shares_within_0.3_eV_of_the_valence_band_top_percent": {"W 5d": 54, "O 2p": 37, "F 2p": 5, "the rest": 3}, "shares_within_0.3_eV_of_the_conduction_band_bottom_percent": {"W 5d": 79, "O 2p": 20, "the rest": 1}, "shares_of_the_highest_filled_state_percent": {"W 5d": 51, "O 2p": 41, "F 2p": 5, "the rest": 3}, "shares_of_the_lowest_empty_state_percent": {"W 5d": 81, "O 2p": 19}}, "ground_state": {"method": "r²SCAN+U", "program": "our DFT code", "energy_above_hull_meV_per_atom": 60, "magnetic_order": "antiferromagnetic"}, "notes_on_the_results": {"notes": ["The remaining notes are on the crystal's structure and ground state.", "The crystal lies 60 meV per atom above another structure of this formula, one from the Materials Project in space group Imm2.", "The lowest calculated mixture of competing phases rests on the fitted energy of W, with which that metal's compounds are usually off by 0.1 eV for each of its atoms, and seldom by over 0.3. Alloys and other metal-rich compounds of W are left out in r²SCAN+U, and one of them might lower the mixture.", "The electrons with a U may settle in several states, and this is the lowest that a search found in this cell."]}, "run_times": {"this_property": ["Our DFT code, r²SCAN+U single point with density of states (16 atoms, 144 k-points, 847-point k-mesh for the density of states, spin-polarised): 77 s on 16 vCPUs (Intel Xeon)."]}}